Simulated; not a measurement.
{"formula": "Sr3LaMg8", "space_group": "R3m", "property": "optical response and colour of a metal", "method": {"name": "r²SCAN", "program": "dft", "known_error": "In our tests on 21 metals, its reflectance near 633 nm missed the measured one by 4 percentage points in the median, but by 19 to 28 in copper, TiN and AuAl₂, and in an earlier test by 38 in VN."}, "notes": ["The spectrum is that of independent particles, without local fields or spin–orbit coupling. The free electrons' damping isn't calculated, but taken as 0.1 eV. The transitions between bands are smeared by 0.1 eV, and their lifetimes, which would smooth peaks and dips, are left out.", "A reflectance is a flat surface's at normal incidence, and the colour is that of its mirror reflection in daylight. They and ε are means over polarisations. The film is free-standing and has that mean ε, and the sunlight is AM1.5G. The sphere is far smaller than the wavelength, and a value for a range is a mean over photon energy. The dip is the lowest clear local minimum from 390 to 750 nm, and its place is only rough.", "r²SCAN misplaces the f levels of La, so the transitions from or to them are unreliable.", "The lowest plasmon is taken as the first energy at which ε₁ rises through zero with an ε₂ under 2, or under 5 if that zero is sharp. The strongest peak of energy loss can lie far higher. Over 8 eV ε₁ often grazes zero, so the plasmon can be many eV wide, and another zero could have counted. Its energy hasn't been tested against measurement."], "structure": {"cell": {"a": 6.375, "c": 31.268}, "sites": [["Sr", "3a", 0, 0, 0], ["Sr", "3a", 0, 0, 0.126], ["Sr", "3a", 0, 0, 0.5017], ["La", "3a", 0, 0, 0.6258], ["Mg", "3a", 0, 0, 0.3129], ["Mg", "3a", 0, 0, 0.8131], ["Mg", "9b", 0.167, 0.833, 0.8981], ["Mg", "9b", 0.1681, 0.8319, 0.3955]], "relaxed_in": "r²SCAN", "starting_structure": "a calculated one from the Alexandria database"}, "values": {"unscreened_plasma_energy_of_free_electrons_eV": 3.02, "least_unscreened_plasma_energy_over_polarisations_eV": 2.89, "polarisation_of_plasmon_and_onset": "none, as they are those of the mean ε", "lowest_plasmon_eV": 9.78, "interband_onset_eV": null, "reflectance_percent": {"450 nm": 48, "550 nm": 71, "633 nm": 76, "650 nm": 75}, "permittivity_at_633_nm": {"ε1": -13, "ε2": 8.8}, "dip_in_reflectance": {"wavelength_nm": 450, "reflectance_percent": 48}, "interband_ε2": {"0.5 eV": 98, "0.75 eV": 75, "1 eV": 42, "1.25 eV": 23, "1.5 eV": 15, "2 eV": 8.0, "3 eV": 7.7, "5 eV": 2.6}, "plasmonic_quality_−ε1/ε2_at_633_nm": 1.5, "colour_CIELAB": {"L*": 87, "a*": -1, "b*": 18, "C*": 18}, "sunlight_absorbed_by_an_opaque_piece_percent": 27, "daylight_through_a_10_nm_film_percent": 47, "width_of_hyperbolic_range_eV": 0.0, "absorption_of_a_small_sphere_in_water_um2_per_um3": {"400 to 700 nm": 32, "700 to 1350 nm": 3.9}, "mean_interband_ε2_from_800_to_2500_nm": 47}, "ground_state": {"method": "r²SCAN", "program": "dft", "energy_above_hull_meV_per_atom": 11, "magnetic_order": "none"}, "notes_on_the_results": {"notes": ["The free electrons' plasma energy is 3.02 eV (3.1 across c and 2.9 along c). With the transitions between bands, the lowest plasmon lies at 9.78 eV, where the mean ε₁ rises through zero and ε₂, with the free electrons' part, is 0.19.", "Up to 8 eV, the mean ε₂ of the transitions between bands has a local peak of 7.7 at 3.0 eV. It is already over 1 at 0.3 eV, the lowest energy that is looked at, so no onset is given. A clear window, in which it stays under 1 just above the plasmon, is looked for only where the plasmon lies under 5 eV.", "Between 0.5 and 5 eV, a small sphere of it in water absorbs with its most prominent peak at 2.58 eV, where its cross-section for each volume is 49 μm² per μm³ and ε is −4.3 + 5.4i for the polarisation that absorbs most. By 5 eV that cross-section has risen further, to 195. The sphere's plasmon needs ε₁ near −3.5 and a small ε₂."]}, "run_times": {"this_property": ["r²SCAN single point with independent-particle optics (12 atoms, 196 k-points, 191 bands, k·p interpolation between the k-points): 2.7 min on 4 vCPUs (AMD EPYC)."]}}